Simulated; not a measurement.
{"formula": "Zn3Ga2Cr12Se24", "space_group": "I-4m2", "property": "effective masses", "method": {"name": "r²SCAN without spin–orbit coupling or phonons, as the bare bands' conductivity masses, averaged over each edge's carriers at 300 K", "program": "The DFT code and BoltzTraP2 26.3.1", "known_error": "We have no test on magnets or on bands as narrow as its holes', whose masses depend strongly on the functional, and whose real carriers often hop as small polarons."}, "notes": ["A carrier's mass is the harmonic mean over directions.", "The distance to the next band is the least at one k-point, among the states within 0.1 eV of the edge.", "A density-of-states mass is that of one band with both spins which would hold as many carriers.", "Spin–orbit coupling splits a degenerate valence top, and can make the holes' density-of-states mass lighter.", "The moments are held in their order, which a real crystal may have lost at 300 K. Another order, even of nearly the same energy, can halve or double a heavy mass.", "The calculated cell is nearly 3 copies of a smaller one. That folds the bands, so the next band can be the same one, brought from another wavevector.", "The remaining notes are on the crystal's structure and ground state.", "r²SCAN can choose the wrong magnetic order, or give one to a crystal that really has none."], "caution": "Some of these results are doubtful; see the notes after them.", "structure": {"cell": {"a": 7.445, "c": 31.56}, "sites": [["Zn", "2a", 0, 0, 0], ["Zn", "4f", 0, 0.5, 0.0828], ["Ga", "4e", 0, 0, 0.331], ["Cr", "8i", 0.237, 0, 0.793], ["Cr", "8i", 0.2462, 0, 0.1266], ["Cr", "8i", 0.2497, 0, 0.4583], ["Se", "8i", 0.2311, 0, 0.5383], ["Se", "8i", 0.231, 0, 0.8724], ["Se", "8i", 0.2338, 0, 0.2053], ["Se", "8i", 0.2696, 0, 0.0452], ["Se", "8i", 0.2664, 0, 0.3771], ["Se", "8i", 0.2689, 0, 0.7117]], "relaxed_in": "r²SCAN", "starting_structure": "a calculated one from the Materials Project"}, "values": {"electron_mass_mₑ": 0.24, "electron_masses_by_direction_mₑ": {"in the ab plane": 0.23, "along c": 0.24}, "electron_density_of_states_mass_mₑ": 0.14, "effective_density_of_conduction_states_at_300_K_per_cm3": 1.3e+18, "distance_to_the_next_conduction_band_of_its_spin_eV": 0.75, "distance_to_the_conduction_bottom_of_the_other_spin_eV": 0.43, "hole_mass_mₑ": 6.0, "hole_masses_by_direction_mₑ": {"in the ab plane": 4.4, "along c": 21}, "hole_density_of_states_mass_mₑ": 5.3, "effective_density_of_valence_states_at_300_K_per_cm3": 3.1e+20, "distance_to_the_next_valence_band_of_its_spin_eV": 0.0, "distance_to_the_valence_top_of_the_other_spin_eV": 0.16}, "ground_state": {"method": "r²SCAN", "program": "dft", "energy_above_hull_meV_per_atom": 1, "magnetic_order": "ferromagnetic"}, "notes_on_the_results": {"notes": ["Two bands of one spin meet at the valence top, to within 5 meV.", "The gap of these bands, 0.33 eV, is well under HSE06's, 0.79, but HSE06 can overstate the gaps of such compounds, so either may be the nearer.", "The real crystal may be a metal, without these band edges.", "The remaining notes are on the crystal's structure and ground state.", "Without a U, the gap in r²SCAN of a compound with moments on an open d shell can be several times too narrow."]}, "run_times": {"this_property": ["r²SCAN single point with band energies, 9 runs (41 atoms, 64 k-points, spin-polarised): from 51 s (bands at 12 k-points) to 9.2 min (bands at 160 k-points) on 16 vCPUs, summing to 50 min.", "BoltzTraP2, band interpolation and Boltzmann transport (41 atoms, 14 bands, 209 irreducible k-points): 7 s on 4 vCPUs (AMD EPYC).", "Together these used 13 vCPU-hours."]}}